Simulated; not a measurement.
{"formula": "LaCu2Si", "space_group": "R-3m", "property": "orbital make-up of the electronic states", "method": {"name": "r²SCAN, with Löwdin's projections of the states", "program": "our DFT code", "known_error": "In our tests on 61 crystals, our DFT code and VASP agreed within 0.05 eV on a centre and 1 point on a share nine times in ten, but another choice of orbitals often changes a share by 10 to 60% of itself, and typically moves a centre by 0.1 eV, or by 0.3 for an early metal's d and 0.7 for a metal's p."}, "notes": ["Our DFT code projects the states on free atoms' orbitals, made orthogonal by Löwdin's method, and our own script averages over energy, so counts and shares are approximate.", "A shell's centre is the mean energy of the middle 80% of its filled states, over all its element's atoms, and its marks are the means around their 10% and 90% points. Its count includes its share of the bonds, so a formally empty shell has one too.", "Energies are from the Fermi level, and states are counted down to −12 eV, or −17 for La 5d and Si 3p. A shell may have gaps between its marks, so its centre is a mean and needn't be a level. Weight in a distant band can pull a mark far out, and the centre too.", "Densities of states are of both spins, and are converged to about 5%, except beside narrow peaks and in dips. Those at the Fermi level are averaged over about 0.1 eV, so beside a steep edge they take in its tail.", "The rest of the states lies in shells that aren't named, such as most elements' outer s, or in no orbital, as between the atoms. Most metals' empty p shells aren't projected on, so their neighbours' counts and shares take in part of that weight.", "The d shell of La is wide enough to take in part of the neighbours' states, so its weight in the filled states and at the Fermi level can be too high.", "The f shell of La is empty in the free atom, so its count is mixed in from other states, and its weight in the filled states and at the Fermi level depends much on the projection."], "structure": {"cell": {"a": 4.09, "c": 15.349}, "sites": [["La", "3a", 0, 0, 0], ["Cu", "6c", 0, 0, 0.1985], ["Si", "3b", 0, 0, 0.5]], "relaxed_in": "r²SCAN", "starting_structure": "a calculated one from the Alexandria database"}, "values": {"filled_shells": {"La 5d": {"electrons_per_atom": 2.3, "centre_eV": -2.01, "lower_mark_eV": -6.4, "upper_mark_eV": -0.1}, "La 4f": {"electrons_per_atom": 0.2, "centre_eV": -2.02, "lower_mark_eV": -5.0, "upper_mark_eV": -0.2}, "Cu 3d": {"electrons_per_atom": 9.7, "centre_eV": -3.64, "lower_mark_eV": -4.8, "upper_mark_eV": -2.7}, "Si 3p": {"electrons_per_atom": 3.4, "centre_eV": -3.22, "lower_mark_eV": -6.0, "upper_mark_eV": -0.7}}, "states_at_the_fermi_level_per_eV_per_atom": 0.63, "mean_states_per_eV_per_atom_in_ranges_from_the_fermi_level": {"−1.5 to 0 eV": 0.54, "−0.3 to 0 eV": 0.65, "0 to 0.3 eV": 0.44, "0 to 1.5 eV": 0.48}, "shares_at_the_fermi_level_percent": {"La 5d": 60, "Si 3p": 14, "Cu 3d": 8, "La 4f": 4, "the rest": 14}, "states_at_the_fermi_level_per_eV_per_atom_of_its_element": {"La 5d": 1.49, "La 4f": 0.09, "Cu 3d": 0.1, "Si 3p": 0.36}}, "ground_state": {"method": "r²SCAN", "program": "our DFT code", "energy_above_hull_meV_per_atom": 82, "magnetic_order": "none"}, "notes_on_the_results": {"notes": ["Within 1.5 eV of the Fermi level the density of states, per eV and atom and averaged over about 0.1 eV, is highest (0.84) at +0.70 eV. It stays above half of that from +0.43 to +1.13 eV. Within 1.5 eV of the Fermi level it is lowest (0.17) at the upper end of that range."]}, "run_times": {"this_property": ["Our DFT code, r²SCAN single point with density of states (4 atoms, 10×10×10 k-mesh, 19×19×19 k-mesh for the density of states): 49 s on 4 vCPUs (Intel Xeon)."]}}